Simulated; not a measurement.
{"formula": "BaMn3Ti18O38", "space_group": "P-1", "property": "relaxed structure and formation energy", "method": {"name": "r²SCAN+U (U = 1.7 eV on Mn and 1.4 eV on Ti)", "program": "dft", "known_error": "On oxides and halides with a U in our tests, it missed measured formation enthalpies by 0.03 eV per atom and volumes by 1% on average. Its competing phases and elements may have used any of our builds. Put on one zero, their energies agreed within 0.13 meV per atom in nine of ten, but about one magnetic run in fifty ended in another state."}, "notes": ["A learned potential took the relaxation's first steps, and DFT finished it. No distortion of lower symmetry was looked for, except any that an order of spins or orbitals brings, so the crystal may be unstable against one.", "The hull is built from a list of measured and predicted phases of these elements, in the same method. Most of those were relaxed by a learned potential and then loosely by DFT, which in a few left the potential's cell as it was.", "The energies of the metals with a U, and of O₂, F₂ and Cl₂, each have a shift that is fitted to measured formation enthalpies.", "A label such as Mn1 counts that element's sites, in the structure's order.", "The crystal's structure is within 0.1 Å of space group R-3.", "The formation energy is relative to bcc Ba, Mn's fitted energy, Ti's fitted energy and O₂'s fitted energy.", "Our list of phases has no other structure of this formula, so none was compared.", "In our tests on oxides, the gap in r²SCAN with a U missed measured ones by 0.5 eV on average, and was about as often too wide as too narrow.", "r²SCAN+U can choose the wrong magnetic order, or give one to a crystal that really has none.", "With a U, an order of the d orbitals can distort a crystal far more than it really does."], "caution": "Some of these results are doubtful; see the notes after them.", "values": {"formation_energy_eV_per_atom": -3.184, "energy_above_hull_meV_per_atom": 0, "band_gap_eV": 0.48, "gap_is_direct": false, "least_direct_gap_eV": 0.49, "density_g_per_cm3": 4.46, "volume_Å3_per_atom": 11.0, "magnetic_order": "ferrimagnetic", "kind_of_order_is_decided_in_this_method": false, "net_moment_μB_per_formula_unit": 11.0, "dimensions_of_bonding": 3, "is_polar": false, "nearest_neighbours_Å": {"Ti–O": 1.84, "Mn–O": 2.02, "Ba–O": 2.8}, "neighbours": {"Ba": "12 O at 2.80 to 2.90 Å [BaO₁₂ cuboctahedron]", "Mn1": "6 O (4 at 2.21 and 2 at 2.23 Å) [MnO₆ octahedron]", "Mn2": "4 O (3 at 2.02 and 1 at 2.06 Å) [MnO₄ tetrahedron, angles 106 to 112°]", "Ti1": "6 O at 1.99 to 2.08 Å [TiO₆ octahedron, angles 81 to 101°]", "Ti2, Ti4, Ti5, Ti6, Ti8 and Ti9": "6 O at 1.84 to 2.14 Å [TiO₆ octahedron, uneven bonds, angles 75 to 103°]", "Ti3 and Ti7": "6 O at 1.96 to 2.06 Å [TiO₆ octahedron, angles 81 to 100°]", "O1, O4, O6, O12 and O17": "3 Ti at 1.84 to 2.04 Å", "O2, O7 and O9": "3 Ti at 1.90 to 2.08 Å and 1 Ba at 2.80 to 2.83 Å", "O3, O10 and O11": "3 Ti at 1.96 to 2.08 Å and 1 Ba at 2.88 to 2.90 Å", "O5, O8 and O19": "3 Ti at 2.01 to 2.10 Å and 1 Mn at 2.02 to 2.06 Å", "O13, O14 and O15": "2 Ti at 1.86 to 1.93 Å (101 to 102° apart) and 1 Mn at 2.21 to 2.23 Å", "O16": "3 Ti (1 at 1.99, 1 at 2.01 and 1 at 2.14 Å) and 1 Mn at 2.02 Å", "O18": "3 Ti (1 at 1.90, 1 at 1.96 and 1 at 1.98 Å)"}, "shortest_distances_of_other_pairs_Å": {"Ti–Ti": 2.8, "Mn–Ti": 3.42, "Ba–Ti": 3.45, "Mn–Mn": 3.98}, "lowest_mixture_of_other_formulas": [{"formula": "BaTi7O14", "space_group": "P-1", "share_of_atoms": 0.367, "formation_energy_eV_per_atom": -3.322, "structure_is_from": "the Materials Project"}, {"formula": "TiO2", "space_group": "I4_1/amd", "share_of_atoms": 0.25, "formation_energy_eV_per_atom": -3.301, "structure_is_from": "the Materials Project"}, {"formula": "MnTiO3", "space_group": "R-3", "share_of_atoms": 0.25, "formation_energy_eV_per_atom": -2.84, "structure_is_from": "the Materials Project"}, {"formula": "Ti3O5", "space_group": "Cmc2_1", "share_of_atoms": 0.133, "formation_energy_eV_per_atom": -3.22, "structure_is_from": "our own calculations"}], "energy_above_that_mixture_meV_per_atom": -1}, "measured": ["Measured at an unlisted temperature, in space group R-3: a = 10.437 Å and c = 20.887 Å (Peterson and Grey, The Canadian Mineralogist 33, 1083, 1995; COD 9004390). The relaxed volume is 0.5% larger. The relaxed crystal is less symmetric than the measured one: its cell's shape differs by strains of up to 0.3%, and its atoms are displaced by up to 0.07 Å.", "Measured on BaTi18Mn3O38 (R-3): volume 10.95 Å³/atom (diffraction)."], "structure": {"cell": {"a": 9.206, "b": 9.218, "c": 9.244, "alpha": 68.99, "beta": 69.08, "gamma": 69.11}, "sites": [["Ba", "1a", 0, 0, 0], ["Mn", "1h", 0.5, 0.5, 0.5], ["Mn", "2i", 0.31, 0.3091, 0.3101], ["Ti", "2i", 0.0211, 0.1233, 0.3477], ["Ti", "2i", 0.0866, 0.4711, 0.6367], ["Ti", "2i", 0.1204, 0.3544, 0.021], ["Ti", "2i", 0.1515, 0.7173, 0.3121], ["Ti", "2i", 0.2835, 0.6901, 0.8482], ["Ti", "2i", 0.3105, 0.1514, 0.7155], ["Ti", "2i", 0.3544, 0.0223, 0.1188], ["Ti", "2i", 0.3587, 0.9154, 0.5286], ["Ti", "2i", 0.4689, 0.6366, 0.0875], ["O", "2i", 0.0095, 0.4877, 0.8507], ["O", "2i", 0.0613, 0.7558, 0.8564], ["O", "2i", 0.0743, 0.2438, 0.7061], ["O", "2i", 0.081, 0.6994, 0.539], ["O", "2i", 0.1322, 0.4892, 0.3919], ["O", "2i", 0.1491, 0.9889, 0.5129], ["O", "2i", 0.1549, 0.9373, 0.2378], ["O", "2i", 0.2136, 0.2111, 0.2087], ["O", "2i", 0.2428, 0.1522, 0.9374], ["O", "2i", 0.2455, 0.7039, 0.0749], ["O", "2i", 0.2938, 0.9253, 0.7563], ["O", "2i", 0.2986, 0.4577, 0.9219], ["O", "2i", 0.3055, 0.3753, 0.627], ["O", "2i", 0.3703, 0.6953, 0.6254], ["O", "2i", 0.377, 0.6266, 0.3051], ["O", "2i", 0.3909, 0.132, 0.4911], ["O", "2i", 0.4586, 0.9229, 0.2975], ["O", "2i", 0.485, 0.852, 0.0093], ["O", "2i", 0.4894, 0.3925, 0.1321]], "relaxed_in": "r²SCAN+U (U = 1.7 eV on Mn and 1.4 eV on Ti)", "before_relaxation": {"source": "a measured one from the Crystallography Open Database", "space_group": "R-3", "cell": {"a": 10.437, "c": 20.887}, "sites": [["Ba", "3a", 0, 0, 0], ["Mn", "3b", 0, 0, 0.5], ["Mn", "6c", 0, 0, 0.3103], ["Ti", "18f", 0.0104, 0.4265, 0.2741], ["Ti", "18f", 0.0208, 0.4256, 0.0656], ["Ti", "18f", 0.0426, 0.8566, 0.835], ["O", "6c", 0, 0, 0.2131], ["O", "18f", 0.0247, 0.4293, 0.6746], ["O", "18f", 0.0317, 0.4383, 0.8922], ["O", "18f", 0.037, 0.437, 0.4489], ["O", "18f", 0.0393, 0.8677, 0.1099], ["O", "18f", 0.054, 0.847, 0.3373], ["O", "18f", 0.065, 0.874, 0.5645]]}}, "notes_on_the_results": {"notes": ["The crystal's relaxation began in space group R-3 with 60 atoms in the primitive cell, and didn't keep that symmetry.", "Through its 12 O, Ba shares faces with 6 Ti, edges with 6 Ti, and corners with 6 Ti. Through its 6 O, Mn1 shares corners with 12 Ti. Through its 4 O, Mn2 shares corners with 12 Ti. Through its 6 O, each Ti shares a face with 0 to 1 Ba, edges with 0 to 1 Ba and 3 to 4 Ti, and corners with 0 to 1 Ba, 1 to 3 Mn and 3 to 6 Ti (Ti–O–Ti 122 to 167°).", "The TiO₂ in the mixture lies 8 meV per atom below its usual form, which is in space group P4_2/mnm (COD 9001681).", "The Ti₃O₅ in the mixture lies 24 meV per atom below a measured form, which is in space group C2/m (COD 2310725).", "The relaxed crystal is itself among the listed phases, one from the Materials Project, and the Materials Project or the COD lists a sample in its space group.", "The magnetic order is undecided, since the lowest states are too close to rank with confidence.", "The starting structure's symmetry leaves electrons in a partly filled degenerate level, so strains that split it were tried too, and led to this state.", "Occupations of the d shells' natural orbitals, out of 1 for each spin, with U = 1.7 eV on Mn and 1.4 eV on Ti: Mn1, majority 1.00 × 2, 0.99, 0.97 × 2 and minority 0.08 × 2, 0.03, 0.02 × 2; Mn2, majority 0.99 × 2, 0.98 × 3 and minority 0.07 × 3, 0.03 × 2; Ti6, 0.30, 0.29, 0.17 × 2, 0.16 in both spins; Ti5, majority 0.29, 0.28, 0.20, 0.16 × 2 and minority 0.30, 0.28, 0.17, 0.16, 0.15. Other sites are left out.", "The electrons with a U may settle in several states, and this is the lowest that a search found in this cell. The orbitals with a U have less symmetry than the starting structure, and the atoms were free to follow.", "The band gap is indirect, from the zone-boundary point k = (0.5, 0.5, 0) to Γ. Both edges of the gap belong to the minority spin. The least direct gap within one spin lies at the zone-boundary point k = (0.5, 0.5, 0). Here k is in the reciprocal axes of the conventional cell."]}, "run_times": {"relaxation_and_ground_state": ["The learned potential PET-OMat, first guess at the structure, which DFT may not use (60 atoms): 11 s on 4 vCPUs (Intel Xeon).", "r²SCAN+U single point, 64 runs (spin-polarised): from 17 s (60 atoms, 3×3×3 k-mesh) to 8.9 min (120 atoms, 32 k-points, light settings) on 16 vCPUs (AMD EPYC), summing to 2.5 h.", "r²SCAN+U search for the lowest filling of the orbitals, 3 runs (60 atoms, spin-polarised, light settings): from 58 s to 6.3 min (both of those: 8 k-points) on 16 vCPUs (AMD EPYC), summing to 12 min.", "r²SCAN+U relaxation (60 atoms, 4×4×4 k-mesh, spin-polarised, 15 steps): 17 min on 16 vCPUs (AMD EPYC).", "r²SCAN+U single point, 34 runs (spin-polarised): from 56 s (60 atoms, 8 k-points, light settings) to 22 min (120 atoms, 24 k-points, light settings) on 16 vCPUs (AMD EPYC), summing to 4.7 h.", "r²SCAN+U single point, 2 runs (120 atoms, 32 k-points, spin-polarised): 10 min each on 32 vCPUs (AMD EPYC).", "r²SCAN+U relaxation, 16 runs (spin-polarised): from 81 s (60 atoms, 60 k-points, 2 steps) to 42 min (120 atoms, 32 k-points, 24 steps) on 16 vCPUs (AMD EPYC), summing to 2.9 h.", "r²SCAN+U single point with band energies, 2 runs (60 atoms, 4×4×4 k-mesh, spin-polarised): 2.0 min (bands at 61 k-points) and 4.2 min (bands at 144 k-points) on 16 vCPUs (AMD EPYC).", "Together these used 182 vCPU-hours."]}}